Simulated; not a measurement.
{"formula": "Ti8C3P2N3", "space_group": "P-3m1", "property": "relaxed structure and formation energy", "method": {"name": "r²SCAN", "program": "dft", "known_error": "On compounds other than oxides and halides in our tests, it missed measured formation enthalpies by 0.06 eV per atom and volumes by 1.6% on average. Its competing phases and elements may have used any of our builds. Put on one zero, their energies agreed within 0.13 meV per atom in nine of ten, but about one magnetic run in fifty ended in another state."}, "notes": ["A learned potential took the relaxation's first steps, and DFT finished it. No distortion of lower symmetry was looked for, except any that an order of spins or orbitals brings, so the crystal may be unstable against one.", "The hull is built from a list of measured and predicted phases of these elements, in the same method. Most of those were relaxed by a learned potential and then loosely by DFT, which in a few left the potential's cell as it was.", "In our tests the cohesive energies of 22 transition metals missed by 0.4 eV per atom on average, and a compound carries its elements' errors in proportion.", "The states at the Fermi level are averaged over about 0.1 eV.", "A label such as Ti1 counts that element's sites, in the structure's order.", "Our list of phases has no other structure of this formula, so none was compared."], "values": {"formation_energy_eV_per_atom": -1.394, "energy_above_hull_meV_per_atom": 65, "cohesive_energy_eV_per_atom": 6.48, "band_gap_eV": 0.0, "states_at_fermi_level_per_eV_per_atom": 0.29, "unenhanced_sommerfeld_coefficient_mJ_per_K2_per_mol_of_atoms": 0.69, "density_g_per_cm3": 4.92, "volume_Å3_per_atom": 11.03, "magnetic_order": "none", "dimensions_of_bonding": 3, "is_polar": false, "nearest_neighbours_Å": {"Ti–C": 2.1, "Ti–N": 2.12, "Ti–P": 2.48}, "neighbours": {"Ti1": "3 C at 2.10 Å, 3 P at 2.51 Å and 10 Ti (3 at 3.01, 6 at 3.09 and 1 at 3.48 Å) [TiC₃P₃ octahedron, angles 76 to 95°]", "Ti2": "3 N at 2.12 Å, 3 P at 2.48 Å and 10 Ti (3 at 2.91, 6 at 3.09 and 1 at 3.48 Å) [TiN₃P₃ octahedron, angles 77 to 94°]", "Ti3": "6 C (3 at 2.16 and 3 at 2.21 Å) and 12 Ti (6 at 3.01 and 6 at 3.09 Å) [TiC₆ octahedron]", "Ti4": "6 N (3 at 2.13 and 3 at 2.17 Å) and 12 Ti (3 at 2.91, 3 at 3.04 and 6 at 3.09 Å) [TiN₆ octahedron]", "C1 and C2": "6 Ti at 2.10 to 2.21 Å", "P": "6 Ti (3 at 2.48 and 3 at 2.51 Å)", "N1": "6 Ti at 2.17 Å", "N2": "6 Ti (3 at 2.12 and 3 at 2.13 Å)"}, "lowest_mixture_of_other_formulas": [{"formula": "Ti2CN", "space_group": "I4_1/amd", "share_of_atoms": 0.75, "formation_energy_eV_per_atom": -1.506, "structure_is_from": "our own calculations"}, {"formula": "TiP", "space_group": "P6_3/mmc", "share_of_atoms": 0.25, "formation_energy_eV_per_atom": -1.314, "structure_is_from": "the Materials Project"}], "energy_above_that_mixture_meV_per_atom": 65}, "structure": {"cell": {"a": 3.094, "c": 21.282}, "sites": [["Ti", "2c", 0, 0, 0.1704], ["Ti", "2c", 0, 0, 0.3341], ["Ti", "2d", "1/3", "2/3", 0.0568], ["Ti", "2d", "1/3", "2/3", 0.4423], ["C", "1a", 0, 0, 0], ["C", "2d", "1/3", "2/3", 0.8818], ["P", "2d", "1/3", "2/3", 0.2531], ["N", "1b", 0, 0, 0.5], ["N", "2d", "1/3", "2/3", 0.6124]], "relaxed_in": "r²SCAN", "before_relaxation": {"source": "a calculated one from the Open Quantum Materials Database", "space_group": "P-3m1", "cell": {"a": 3.087, "c": 21.409}, "sites": [["Ti", "2c", 0, 0, 0.1699], ["Ti", "2c", 0, 0, 0.3338], ["Ti", "2d", "1/3", "2/3", 0.0567], ["Ti", "2d", "1/3", "2/3", 0.4422], ["C", "1a", 0, 0, 0], ["C", "2d", "1/3", "2/3", 0.8827], ["P", "2d", "1/3", "2/3", 0.2524], ["N", "1b", 0, 0, 0.5], ["N", "2d", "1/3", "2/3", 0.6129]]}}, "notes_on_the_results": {"notes": ["Through its 0 to 6 C, 0 to 3 P and 0 to 6 N, each Ti shares a face with 0 to 1 Ti, edges with 9 to 12 Ti, and corners with 6 to 9 Ti (Ti–C/P/N–Ti 138 to 180°).", "The formation energy is relative to ω-Ti (lower in r²SCAN than its usual form), graphite, black P (measured enthalpies usually start from red P or else from white P, which lies higher) and N₂ molecules.", "No lower state came from starting with parallel or opposed spins."]}, "run_times": {"relaxation_and_ground_state": ["The learned potential PET-MAD, first guess at the structure, which DFT may not use (16 atoms): 9 s on 4 vCPUs (AMD EPYC).", "r²SCAN single point, 10 runs (16 atoms): from 8 s (242 k-points, light settings) to 23 s (225 k-points, spin-polarised, light settings) on 4 vCPUs (AMD EPYC), summing to 2.4 min.", "r²SCAN single point, 3 runs: from 9 s (16 atoms, 729 k-points) to 25 s (32 atoms, 144 k-points, spin-polarised, light settings) on 16 vCPUs (AMD EPYC), summing to 57 s.", "r²SCAN relaxation (16 atoms, 288 k-points, 5 steps): 11 s on 16 vCPUs (AMD EPYC).", "r²SCAN single point with band energies (16 atoms, 338 k-points, bands at 192 k-points): 11 s on 16 vCPUs (AMD EPYC).", "Together these used 31 vCPU-minutes."]}}